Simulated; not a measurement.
{"formula": "Ag2WO4", "space_group": "Pnnm", "property": "relaxed structure and ground state", "method": {"name": "r²SCAN+D4", "program": "dft", "in_general": "The crystal is relaxed with density functional theory in a plane-wave PAW code, using r²SCAN+D4, with spin. That is r²SCAN, a meta-GGA functional, with the D4 correction for dispersion forces. DFT starts from a learned potential's guess (PET-MAD or PET-OMat) where that lies near the starting structure, and from the starting structure too where the guess goes far. A few collinear magnetic orders are tried wherever a moment survives, and the relaxation keeps the starting symmetry unless such an order lowers it. All this is at 0 K, for perfectly ordered crystals, without zero-point energy, spin–orbit coupling or a Hubbard U. D4 adds an attraction between pairs of atoms, whose strength goes by their elements, their numbers of neighbours and their estimated charges, and a term for triples. For many elements the pairs' strength can change abruptly with the number of neighbours, which put steps of up to 40 meV per atom in the energies of their measured crystals as we scaled the cells. Such steps turned up with Be, Na, Mg, K, Ca, Cr, Mn, Fe, Co, Ni, Rb, Sr, Tc, Ru, Pd, In, Sn, Cs, Ba, Eu, Re, Os, Tl and Pb, though seldom with some of them. Smaller ones, of up to about 7 meV per atom, also turned up with some of the other elements, most often Mo and W."}, "values": {"volume_Å3_per_atom": 13.26, "density_g_per_cm3": 8.29, "formation_energy_eV_per_atom": -1.431, "band_gap_eV": 1.7, "least_direct_gap_eV": 1.73, "magnetic_order": "none"}, "structure": {"cell": {"a": 6.187, "b": 10.099, "c": 11.883}, "sites": [["Ag", "2a", 0, 0, 0], ["Ag", "2c", 0, 0.5, 0], ["Ag", "4e", 0, 0, 0.278], ["Ag", "8h", 0.0125, 0.2451, 0.1464], ["W", "4f", 0, 0.5, 0.3539], ["W", "4g", 0.4849, 0.7251, 0], ["O", "4g", 0.2997, 0.3923, 0], ["O", "4g", 0.3387, 0.9165, 0], ["O", "8h", 0.1636, 0.6548, 0.3878], ["O", "8h", 0.1842, 0.175, 0.3846], ["O", "8h", 0.1852, 0.4229, 0.2598]], "relaxed_in": "r²SCAN+D4", "starting_structure": "a calculated one from the Materials Project", "before_relaxation": {"space_group": "Pnn2", "cell": {"a": 5.95, "b": 11.164, "c": 12.305}, "sites": [["Ag", "2a", 0, 0, 0], ["Ag", "2a", 0, 0, 0.3267], ["Ag", "2a", 0, 0, 0.6621], ["Ag", "2b", 0, 0.5, 0.3111], ["Ag", "4c", 0.0132, 0.2458, 0.1433], ["Ag", "4c", 0.0204, 0.2378, 0.4981], ["W", "2b", 0, 0.5, 0.6748], ["W", "2b", 0, 0.5, 0.964], ["W", "4c", 0.0359, 0.2494, 0.8216], ["O", "4c", 0.1276, 0.8109, 0.9366], ["O", "4c", 0.1354, 0.8114, 0.7086], ["O", "4c", 0.1497, 0.5872, 0.8205], ["O", "4c", 0.1858, 0.5795, 0.5821], ["O", "4c", 0.1921, 0.5751, 0.0567], ["O", "4c", 0.1985, 0.3666, 0.709], ["O", "4c", 0.2005, 0.3657, 0.9319], ["O", "4c", 0.2111, 0.6539, 0.3179]]}}, "notes_on_the_results": {"notes": ["Relaxed Ag₂WO₄: space group Pnnm, 56 atoms in the primitive cell, 13.26 Å³ per atom, 8.29 g/cm³", "The crystal began in space group Pnn2 with 56 atoms in the primitive cell, and ended within 0.03 Å of this higher symmetry.", "Neighbours: Ag1 and Ag2 have 6 O (2 at 2.15 to 2.26 and 4 at 2.92 to 2.97 Å, the nearest two 180° apart) and 4 Ag at 3.03 to 3.11 Å [more O from 3.38 Å]. Ag3 has 4 O (2 at 2.14 and 2 at 2.46 Å, the nearest two 156° apart) and 2 Ag at 2.93 Å [AgO₄, with angles of 87, 106, 118 and 156°]. Ag4 has 6 O (3 at 2.22 to 2.49 and 3 at 2.87 to 3.11 Å) and 3 Ag (1 at 2.93, 1 at 3.03 and 1 at 3.11 Å) [2 more O at 3.23 Å]. W1 has 6 O (2 at 1.78, 2 at 1.91 and 2 at 2.17 Å) [WO₆ octahedron, uneven bonds, angles 74 to 102°]. W2 has 6 O (3 at 1.78 to 1.80 and 3 at 2.12 to 2.13 Å) [WO₆ octahedron, uneven bonds, angles 73 to 104°]. O1 has 1 W at 1.78 Å and 3 Ag (1 at 2.15 and 2 at 2.90 Å). O2 has 3 W (1 at 2.13 and 2 at 2.17 Å) and 1 Ag at 2.26 Å. O3 has 2 W at 1.91 and 2.12 Å and 2 Ag at 2.24 and 2.92 Å. O4 has 1 W at 1.80 Å and 3 Ag (1 at 2.22, 1 at 2.46 and 1 at 2.97 Å). O5 has 1 W at 1.78 Å and 3 Ag (1 at 2.14, 1 at 2.49 and 1 at 2.87 Å). The shortest W–W distance is 3.28 Å and Ag–W 3.47 Å.", "DFT ends in this structure both from the starting structure and from a learned potential's guess.", "Formation energy: −1.431 eV per atom, from fcc Ag (space group Fm-3m), bcc W (space group Im-3m) and O₂ molecules.", "Magnetism: no moments survive from a start with parallel spins.", "Band gap (r²SCAN+D4): 1.70 eV, indirect, from Γ to the zone-boundary point k = (0, 0.5, 0). The least direct gap is 1.73 eV, at a point near k = (0, 0.37, 0). Here k is in the reciprocal axes of the conventional cell."]}, "run_times": {"this_calculation": ["The learned potential PET-MAD, first guess at the structure, which DFT may not use (56 atoms): 23 s on 4 vCPUs (Intel Xeon).", "r²SCAN+D4 single point, 2 runs (56 atoms, 12 k-points, spin-polarised): 45 to 49 s each on 16 vCPUs (AMD EPYC).", "r²SCAN+D4 relaxation, 4 runs (56 atoms): from 36 s (8 k-points, 3 steps) to 97 s (12 k-points, 10 steps) on 16 vCPUs, summing to 4.4 min.", "r²SCAN+D4 single point with band energies, 3 runs (56 atoms, 12 k-points): from 23 s (bands at 10 k-points) to 54 s (bands at 40 k-points) on 16 vCPUs, summing to 1.7 min.", "Together these used 2.1 vCPU-hours."]}}